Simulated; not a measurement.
{"formula": "Zr2NbRu", "space_group": "P4/mmm", "property": "electric field gradients and quadrupole couplings", "method": {"name": "r²SCAN", "program": "dft", "known_error": "In our tests on 74 crystals, 83 quadrupole couplings of various elements lay typically 10% from the measured ones, and within 25% four times in five, though small ones can be far off."}, "notes": ["The gradients are for atoms at rest. Vzz is the tensor's principal value of largest size. A coupling is the size of eQVzz/h, for the isotope's tabulated quadrupole moment Q (Stone, IAEA, INDC(NDS)-0833, 2021)."], "caution": "Some of these results are doubtful; see the notes after them.", "structure": {"cell": {"a": 3.267, "c": 7.061}, "sites": [["Zr", "2g", 0, 0, 0.2702], ["Nb", "1c", 0.5, 0.5, 0], ["Ru", "1d", 0.5, 0.5, 0.5]], "relaxed_in": "r²SCAN", "starting_structure": "a calculated one from the Alexandria database"}, "values": {"sites": {"Zr": {"Vzz_1e21_V_per_m2": 0.29, "asymmetry": 0.0, "isotope": "91Zr", "quadrupole_coupling_size_MHz": 1.22, "highest_NQR_line_MHz": 0.365}, "Nb": {"Vzz_1e21_V_per_m2": 3.09, "asymmetry": 0.0, "Vzz_axis": "along c", "isotope": "93Nb", "quadrupole_coupling_size_MHz": 23.9, "highest_NQR_line_MHz": 3.98}, "Ru": {"Vzz_1e21_V_per_m2": -2.01, "asymmetry": 0.0, "isotope": "101Ru", "quadrupole_coupling_size_MHz": 22.3, "highest_NQR_line_MHz": 6.7}}}, "ground_state": {"method": "r²SCAN", "program": "dft", "energy_above_hull_meV_per_atom": 80, "magnetic_order": "none"}, "notes_on_the_results": {"notes": ["By Löwdin's projections, Nb's d orbitals hold 4.43 electrons, and dxy + dx²−y² − (dxz + dyz)/2 − dz² is −0.10, with z along the axis of Vzz. These counts move charge from anions to cations, so they compare only between sites with like neighbours, and to about 0.03 electron. A positive imbalance makes Vzz more positive, but uneven p orbitals, which aren't counted, often outweigh it.", "At Zr and Ru, a coarser mesh of k-points may change the gradient by up to a quarter, or by 0.04 × 10²¹ V/m² where it is small."]}, "run_times": {"this_property": ["r²SCAN single point with electric field gradients (4 atoms, 12,672 k-points): 10 s on 16 vCPUs (AMD EPYC).", "r²SCAN single point with electric field gradients (4 atoms, 5,184 k-points): 21 s on 4 vCPUs (AMD EPYC).", "r²SCAN single point (4 atoms, 2,800 k-points): 25 s on 4 vCPUs (Intel Xeon).", "Together these used 5.7 vCPU-minutes."]}}